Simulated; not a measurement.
{"formula": "Ba3Lu2O7", "space_group": "I4/mmm", "property": "surface energy and work function", "of": {"face": "(0 0 1)", "termination": "O, with Ba at 0.28 Å beneath it as cut"}, "method": {"name": "r²SCAN on a slab", "program": "dft", "known_error": "In our r²SCAN tests on four faces of Fe and Ni, work functions were 0.25 to 1.0 eV too low, and Fe's mean surface energy matched measurement; other magnets' are untested."}, "notes": ["The slab was started in the crystal's magnetic order, and no other was tried at the face.", "The surface stress is rough: in our test on one face of a metal, it went from 0.8 to 1.9 N/m with the mesh and the thickness.", "The cut breaks 10.9 Ba–O (2.59 Å) bonds per nm², for the two new faces together.", "The slab is bare and stoichiometric. A learned potential (PET-OMat) chose its cut and starting positions, from which r²SCAN relaxed it. A reconstruction may have been missed, and no other thickness was tried.", "The remaining notes are on the crystal's structure and ground state.", "r²SCAN can give a metal moments that are too large, or that the real one lacks, and can choose the wrong order."], "caution": "The crystal's structure or ground state is in some doubt; see the notes after the results.", "structure": {"cell": {"a": 4.283, "c": 21.842}, "sites": [["Ba", "2a", 0, 0, 0], ["Ba", "4e", 0, 0, 0.1843], ["Lu", "4e", 0, 0, 0.4019], ["O", "2b", 0, 0, 0.5], ["O", "4e", 0, 0, 0.3031], ["O", "8g", 0, 0.5, 0.0976]], "relaxed_in": "r²SCAN", "starting_structure": "a calculated one from the Alexandria database", "slab": {"atoms": 12, "thickness_A": 10.9, "surface_cell": {"a": 4.28, "b": 4.28, "gamma": 90.0}}}, "values": {"surface_energy_J_per_m2": 0.54, "work_function_eV": 3.33, "tensile_surface_stress_averaged_over_directions_N_per_m": -0.2, "outer_atoms_move_out_from_slab_middle_A": {"O": 0.1}}, "ground_state": {"method": "r²SCAN", "program": "dft", "energy_above_hull_meV_per_atom": 71, "magnetic_order": "ferromagnetic", "kind_of_order_is_decided_in_this_method": false}, "notes_on_the_results": {"notes": ["The slab has a gap of 0.11 eV, at whose middle the Fermi level is taken.", "The remaining notes are on the crystal's structure and ground state.", "The magnetic order is undecided, since the lowest states are too close to rank with confidence.", "Its largest moments lie on anions, and r²SCAN could have missed a gap that needs a distortion, or an order of the orbitals or charges.", "The crystal's carriers and moments are those of holes in its anions' p bands. A functional without exact exchange spreads such holes too far, and so can a hybrid on the same symmetric structure. A real crystal would probably trap them, on single anions or in bonds between two, and not be a magnetic metal."]}, "run_times": {"this_property": ["The learned potential PET-OMat, first guess at the structure, which DFT may not use (12 atoms): 8 s on 4 vCPUs (AMD EPYC).", "The learned potential PET-OMat, screening and relaxations of candidate slabs, 4 runs: from 67 s (at most 96 atoms, 1 face) to 6.0 min (at most 96 atoms, 13 faces) on 16 vCPUs, summing to 11 min.", "r²SCAN relaxation in a fixed cell, 5 runs (spin-polarised, cell with vacuum): from 57 s (12 atoms, 81 k-points, 6 steps) to 17 min (48 atoms, 27 k-points, 14 steps) on 16 vCPUs, summing to 40 min.", "r²SCAN single point, 9 runs (spin-polarised): from 35 s (12 atoms, 1,014 k-points) to 11 min (48 atoms, 52 k-points, cell with vacuum) on 16 vCPUs, summing to 43 min.", "r²SCAN single point with band energies (12 atoms, 169 k-points, bands at 34 k-points, spin-polarised, cell with vacuum): 62 s on 16 vCPUs (Intel Xeon).", "Together these used 25 vCPU-hours.", "These runs were for 5 cuts of its faces together."]}}